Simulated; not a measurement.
{"formula": "BaCeCuTeS2", "space_group": "Cmcm", "property": "magnetic ground state among collinear orders", "method": {"name": "r²SCAN+rVV10", "program": "dft", "known_error": "On compounds of Ce, Yb and the actinides in our tests, it told rightly whether a magnet has a net moment or is an antiferromagnet in 29 of 41, and gave moments to 30 of 43 that have no magnetic order. Its competing phases and elements may have used any of our builds. Put on one zero, their energies agreed within 0.13 meV per atom in nine of ten, but about one magnetic run in fifty ended in another state."}, "notes": ["The moments are spins alone, and a site's is that within a sphere whose radius is about 0.4 of its atom's shortest bond.", "The values with spin–orbit coupling rest on a further run, with no atom moved and the spins started along c. All the others leave it out. A small change in Ce's spin doesn't show that the coupling matters little.", "r²SCAN leaves the 4f electron of trivalent Ce at the Fermi level, which can make an insulator a metal. A partly filled 4f shell has several states in r²SCAN, and a calculation can end in one that is up to 0.1 eV per atom above the lowest.", "Beside the open 4f shell of trivalent Ce, Eu or Yb, the gap in r²SCAN+rVV10 usually opens at the 4f levels, and was 4 to 8 times too narrow in our tests on five oxides.", "The moment on Ce is the spin alone, without the orbital moment, which opposes the spin and is usually larger."], "caution": "Some of these results are doubtful; see the notes after them.", "structure": {"cell": {"a": 4.204, "b": 14.313, "c": 11.456}, "sites": [["Ba", "4c", 0, 0.22, 0.25], ["Ce", "4a", 0, 0, 0], ["Cu", "4c", 0, 0.5227, 0.25], ["Te", "4c", 0, 0.9099, 0.25], ["S", "8f", 0, 0.382, 0.585]], "relaxed_in": "r²SCAN+rVV10", "starting_structure": "a calculated one from the Open Quantum Materials Database"}, "values": {"magnetic_order": "antiferromagnetic", "kind_of_order_is_decided_in_this_method": false, "net_moment_μB_per_formula_unit": 0.0, "site_moments_μB": {"Ce": [1.01, -1.01]}, "with_spin_orbit": {"sizes_of_spin_moments_μB": {"Ce": 1.0}}, "without_it_on_the_same_k_points": {"sizes_of_spin_moments_μB": {"Ce": 1.01}}, "list_of_orders": [{"order": "the ground state's order (spins opposed in all of the Ce–Ce pairs at 4.20 Å, all at 5.73 Å and half at 7.46 Å)", "energy_meV_per_magnetic_atom": -1.8}, {"order": "spins opposed in all of the Ce–Ce pairs at 4.20 Å, half at 5.73 Å and half at 7.46 Å", "energy_meV_per_magnetic_atom": -1.6}, {"order": "spins opposed in none of the Ce–Ce pairs at 4.20 Å, half at 5.73 Å and all at 7.46 Å", "energy_meV_per_magnetic_atom": -1.4}, {"order": "spins opposed in none of the Ce–Ce pairs at 4.20 Å, all at 5.73 Å and none at 7.46 Å", "energy_meV_per_magnetic_atom": -1.3}, {"order": "parallel spins", "energy_meV_per_magnetic_atom": 0}]}, "ground_state": {"method": "r²SCAN+rVV10", "program": "dft", "energy_above_hull_meV_per_atom": 54}, "notes_on_the_results": {"notes": ["By their coarse meshes of k-points, the list's energies can be several meV off.", "The magnetic order is undecided, since the lowest states are too close to rank with confidence. One of them has a net moment of 1.0 μB per formula unit, and the values are for another. Spins are opposed in all of the Ce–Ce pairs at 4.20 Å and in all at 5.73 Å. The spins form alternating (112) layers, 3.3 Å apart.", "This is the lowest state found from ten collinear starts. The list's distances and energies, per Ce, are from rougher runs with fewer k-points, on the structure relaxed from parallel spins. With the full k-points, and relaxed only where that promised a gain, this state lies 0.9 meV per Ce below parallel spins. Relaxing this order promised next to no gain, so its structure is the one to which the parallel start relaxed. The gap depends on the order: in r²SCAN+rVV10 and on the same k-points, another state, with a net moment of 1.0 μB per formula unit, has a gap that is 0.07 eV narrower. The list leaves out further states, from −1.3 up."]}}